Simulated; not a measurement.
{"formula": "Hf2Cr3Ir", "space_group": "P6_3/mmc", "property": "magnetic ordering temperature, exchange couplings and magnons", "method": {"name": "r²SCAN linear response, with a classical Monte Carlo", "program": "The DFT code and UppASD 6.0.2"}, "notes": ["The spins are turned slightly, with all the electrons free to relax, and the energy is mapped on E = −Σ J e·e over pairs of unit vectors, so a positive J favours parallel spins.", "The response is on a k-mesh of 500 points, with 132 empty bands and a smearing of 0.1 eV.", "The model leaves out anisotropy, which can hold a collinear order against a small gain.", "The Curie–Weiss temperature is much rougher than an ordering temperature, and can have the wrong sign where couplings compete.", "A coupling's neighbours are the number of such pairs that an atom of its first site has, on average.", "The values leave out spin–orbit coupling.", "The remaining notes are on the crystal's structure and ground state.", "r²SCAN puts the magnetic metals Cr, Fe and Co too low in energy beside many of their compounds, so one that has been made can seem unstable, most of all where that element is among its competing phases.", "A non-collinear magnetic order, of which none was calculated, may be lower.", "r²SCAN can give a metal moments that are too large, or that the real one lacks, and can choose the wrong order."], "caution": "Some of these results are doubtful; see the notes after them.", "structure": {"cell": {"a": 5.05, "c": 8.583}, "sites": [["Hf", "4f", "1/3", "2/3", 0.0656], ["Cr", "6h", 0.8279, 0.6558, 0.25], ["Ir", "2a", 0, 0, 0]], "relaxed_in": "r²SCAN", "starting_structure": "a calculated one, made by putting other elements into a structure from the Materials Project or the Crystallography Open Database and relaxing it with the learned potential PET-OMat"}, "values": {"curie_temperature_K": null, "mean_field_temperature_K": null, "curie_weiss_temperature_K": -1220, "model_keeps_the_order": false, "magnon_bandwidth_meV": null, "mean_spins_with_what_they_induce_μB": {"Cr": 1.77}, "chief_couplings": [{"pair": "Cr–Cr", "distance_Å": 2.44, "neighbours": 1.33, "spins": "opposed", "J_meV": -235.9}, {"pair": "Cr–Cr", "distance_Å": 2.44, "neighbours": 0.667, "spins": "parallel", "J_meV": -135.1}, {"pair": "Cr–Cr", "distance_Å": 2.61, "neighbours": 1.33, "spins": "opposed", "J_meV": -57.7}, {"pair": "Cr–Cr", "distance_Å": 2.61, "neighbours": 0.667, "spins": "parallel", "J_meV": 30.2}, {"pair": "Cr–Cr", "distance_Å": 4.37, "neighbours": 1.33, "spins": "opposed", "J_meV": 5.0}, {"pair": "Cr–Cr", "distance_Å": 4.37, "neighbours": 2.67, "spins": "half opposed", "J_meV": 3.0}, {"pair": "Cr–Cr", "distance_Å": 4.55, "neighbours": 1.33, "spins": "parallel", "J_meV": -11.8}, {"pair": "Cr–Cr", "distance_Å": 4.55, "neighbours": 2.67, "spins": "opposed", "J_meV": 0.5}, {"pair": "Cr–Cr", "distance_Å": 5.05, "neighbours": 6, "spins": "parallel", "J_meV": {"from": -12.0, "to": 14.8}}, {"pair": "Cr–Cr", "distance_Å": 5.16, "neighbours": 2.67, "spins": "parallel", "J_meV": 9.4}, {"pair": "Cr–Cr", "distance_Å": 5.16, "neighbours": 1.33, "spins": "parallel", "J_meV": 6.0}]}, "ground_state": {"method": "r²SCAN", "program": "dft", "energy_above_hull_meV_per_atom": 106, "magnetic_order": "ferrimagnetic"}, "notes_on_the_results": {"notes": ["In this calculation it is a metal. The moment on Hf (0.15 μB) counts as induced, and not as a spin.", "All of one atom's couplings add up to: Cr +328 meV. In such a sum each counts as positive where it favours this order. The model fades them out between 7 and 14 Å, and each sum is of the faded ones, though the chief couplings are given whole. Pairs that the crystal's symmetry relates have different couplings in this order, which no Heisenberg model on a rigid lattice would give. One cause may be that the order strains the cell, so that the pairs' lengths differ from those listed by up to 0.13 Å. The couplings are therefore averaged, and then add up to: Cr +202 meV. In the model, parallel spins lie 259 meV per spin above this order, with the structure held.", "Cooled in UppASD, the model ends in a spiral or canted state, 32 meV per spin below this order. That gain is 24.3% of the cooled state's energy. In that state the Cr–Cr pairs at 2.44 Å that are parallel in this order have a mean cosine of −0.50, and the Cr–Cr pairs at 2.44 Å that are opposed in this order have a mean cosine of −0.50. That is for the averaged couplings. With those that were calculated, a small turn lowers this order's energy markedly, so a canted state or another order may lie lower.", "In a classical Monte Carlo (UppASD) the cooled state orders at 215 K, against 1030 K in mean field. Since that state isn't the collinear order that was calculated, neither of its temperatures is given as a value. Couplings from small turns may not hold so far from the calculated order, so they suggest only that turning some spins would lower it. In a ferrimagnet the Curie–Weiss temperature describes only the susceptibility far above the transition, and says little about the transition itself.", "The remaining notes are on the crystal's structure and ground state.", "In its magnetic order, a distortion strains the crystal by up to 2.6% and shifts atoms by up to 0.03 Å, which is averaged out in the structure that is given."]}, "run_times": {"this_property": ["r²SCAN single point (12 atoms, 96 k-points, spin-polarised, light settings): 18 s on 4 vCPUs (AMD EPYC).", "r²SCAN single point with exchange couplings (12 atoms, 500 k-points, spin-polarised): 69 min on 16 vCPUs (AMD EPYC).", "UppASD, classical Heisenberg Monte Carlo temperature scan with the model's ground state (6 spins and 1,104 couplings per cell, supercells of some thousands of spins): 31 s on 16 vCPUs (AMD EPYC).", "Together these used 19 vCPU-hours."]}}